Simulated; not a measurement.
{"formula": "Co3Ir2Pt2", "space_group": "C2/m", "property": "magnetic moments under pressure", "method": {"name": "r²SCAN, from cells of slightly less and more volume with the shape and atoms relaxed, at 0 K", "program": "dft", "known_error": "In our tests of r²SCAN on three strongly magnetic metals, the net moment's fall with pressure was within 12% of the measured one in two of them, but three times too small in YFe₂, and in 29 crystals whose d ln m/d ln V was 1 or more, another meta-GGA found no magnetic order in half, and typically differed by a factor of two in the rest."}, "notes": ["The values leave out spin–orbit coupling.", "The remaining notes are on the crystal's structure and ground state.", "r²SCAN puts the magnetic metals Cr, Fe and Co too low in energy beside many of their compounds, so one that has been made can seem unstable, most of all where that element is among its competing phases.", "r²SCAN can give a metal moments that are too large, or that the real one lacks, and can choose the wrong order."], "values": {"log_moment_slope_with_log_volume": 0.65, "hydrostatic_bulk_modulus_GPa": 248}, "structure": {"cell": {"a": 8.374, "b": 3.811, "c": 5.911, "beta": 97.99}, "sites": [["Co", "2a", 0, 0, 0], ["Co", "4i", 0.4295, 0, 0.2945], ["Ir", "4i", 0.1387, 0, 0.4289], ["Pt", "4i", 0.2906, 0, 0.8617]], "relaxed_in": "r²SCAN", "starting_structure": "a calculated one from the Alexandria database"}, "ground_state": {"method": "r²SCAN", "program": "dft", "energy_above_hull_meV_per_atom": 77, "magnetic_order": "ferromagnetic"}, "notes_on_the_results": {"notes": ["With 2% less and more volume (steps of 0.02 in ln V), and the shape and atoms relaxed, in the same magnetic order, the pressure changes by +5.21 and −4.73 GPa, which is a bulk modulus of 248 GPa. Each 1% of volume changes a by 0.36%, b by 0.37% and c by 0.26%, and the angles too.", "The integral of the spin density's size, which is 1.18 μB per atom, changes by −1.39% when squeezed and by +1.20% when stretched, so d ln m/d ln V is 0.65. The net moment changes by −0.105 and +0.090 μB per formula unit."]}, "run_times": {"this_property": ["r²SCAN relaxation in a fixed cell, 9 runs (7 atoms, 980 k-points, spin-polarised): from 30 s (2 steps) to 80 s (4 steps) on 16 vCPUs (Intel Xeon), summing to 8.7 min."]}}